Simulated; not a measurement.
{"formula": "Cu4Au4In", "space_group": "I4/m", "property": "optical response and colour of a metal", "method": {"name": "r²SCAN", "program": "dft", "known_error": "In our tests on 21 metals, its reflectance near 633 nm missed the measured one by 4 percentage points in the median, but by 19 to 28 in copper, TiN and AuAl₂, and in an earlier test by 38 in VN."}, "notes": ["The spectrum is that of independent particles, without local fields or spin–orbit coupling. The free electrons' damping isn't calculated, but taken as 0.1 eV. The transitions between bands are smeared by 0.1 eV, and their lifetimes, which would smooth peaks and dips, are left out.", "A reflectance is a flat surface's at normal incidence, and the colour is that of its mirror reflection in daylight. They and ε are means over polarisations. The film is free-standing and has that mean ε, and the sunlight is AM1.5G. The sphere is far smaller than the wavelength, and a value for a range is a mean over photon energy.", "r²SCAN puts the filled d bands of Cu and Au too high, so any transitions from them begin too low, in a true metal by some tenths of an eV.", "The lowest plasmon is taken as the first energy at which ε₁ rises through zero with an ε₂ under 2, or under 5 if that zero is sharp."], "structure": {"cell": {"a": 8.032, "c": 4.344}, "sites": [["Cu", "8h", 0.0387, 0.3584, 0], ["Au", "8h", 0.2901, 0.6379, 0], ["In", "2a", 0, 0, 0]], "relaxed_in": "r²SCAN", "starting_structure": "a calculated one from the Alexandria database"}, "values": {"unscreened_plasma_energy_of_free_electrons_eV": 6.85, "least_unscreened_plasma_energy_over_polarisations_eV": 6.04, "polarisation_of_plasmon_and_onset": "along c", "lowest_plasmon_eV": null, "interband_onset_eV": null, "reflectance_percent": {"450 nm": 57, "550 nm": 58, "633 nm": 73, "650 nm": 77}, "permittivity_at_633_nm": {"ε1": -11, "ε2": 7.5}, "interband_ε2": {"0.5 eV": 117, "0.75 eV": 61, "1 eV": 31, "1.25 eV": 20, "1.5 eV": 9.4, "2 eV": 7.3, "3 eV": 8.9, "5 eV": 5.1}, "plasmonic_quality_−ε1/ε2_at_633_nm": 1.4, "colour_CIELAB": {"L*": 82, "a*": 7, "b*": 4, "C*": 8}, "sunlight_absorbed_by_an_opaque_piece_percent": 23, "daylight_through_a_10_nm_film_percent": 37, "width_of_hyperbolic_range_eV": 0.0, "absorption_of_a_small_sphere_in_water_um2_per_um3": {"400 to 700 nm": 23, "700 to 1350 nm": 1.7}, "mean_interband_ε2_from_800_to_2500_nm": 43}, "ground_state": {"method": "r²SCAN", "program": "dft", "energy_above_hull_meV_per_atom": 63, "magnetic_order": "none"}, "notes_on_the_results": {"notes": ["The free electrons' plasma energy is 6.85 eV (6.0 across c and 8.2 along c). The plasmon is given for light polarised along c, where the crystal conducts best. That polarisation's ε₁ first rises through zero at 9.22 eV, but with an ε₂ of 2.3 that is too damped to count as a plasmon. With such a loss a zero counts only if its width is under a fifth of its energy, and this one's width is more than that energy. That polarisation has no plasmon up to 23 eV.", "Up to 8 eV, the mean ε₂ of the transitions between bands has a local peak of 11 at 2.6 eV. For light polarised along c, the ε₂ of the transitions between bands is already over 1 at 0.3 eV, the lowest energy that is looked at, so no onset is given.", "At 633 nm, depending on the polarisation, it reflects 71% across c and 77% along c, a contrast of 5 points by the unrounded values.", "The absorption of a small sphere of it in water has no strong, clear peak between 0.5 and 5 eV, but rises to 92 μm² per μm³ by 5 eV. The sphere's plasmon needs ε₁ near −3.5 and a small ε₂."]}, "run_times": {"this_property": ["r²SCAN single point with independent-particle optics (9 atoms, 500 k-points, 250-point k-mesh for the optics, 129 bands, k·p interpolation between the k-points): 2.6 min on 4 vCPUs (Intel Xeon)."]}}